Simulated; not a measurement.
{"formula": "Li5Ca9(BO3)7F2", "space_group": "P1", "property": "electric field gradients and quadrupole couplings", "method": {"name": "r²SCAN", "program": "dft", "known_error": "In our tests on 74 crystals, 83 quadrupole couplings of various elements lay typically 10% from the measured ones, and within 25% four times in five, though small ones can be far off."}, "notes": ["The gradients are for atoms at rest. Vzz is the tensor's principal value of largest size. A coupling is the size of eQVzz/h, for the isotope's tabulated quadrupole moment Q (Stone, IAEA, INDC(NDS)-0833, 2021). A site's number counts its element's sites in the structure's order.", "The remaining notes are on the crystal's structure and ground state.", "The gap in r²SCAN is typically 20 to 30% too narrow, by our tests."], "caution": "Some of these results are doubtful; see the notes after them.", "structure": {"cell": {"a": 3.545, "b": 12.838, "c": 12.892, "alpha": 60.12, "beta": 88.17, "gamma": 87.96}, "sites": [["Li", "1a", 0, 0, 0], ["Li", "1a", 0.0281, 0.4481, 0.8853], ["Li", "1a", 0.0721, 0.6761, 0.4764], ["Li", "1a", 0.5233, 0.1156, 0.5116], ["Li", "1a", 0.9917, 0.5174, 0.161], ["Ca", "1a", 0.0175, 0.8594, 0.7197], ["Ca", "1a", 0.0532, 0.0941, 0.3313], ["Ca", "1a", 0.4678, 0.5204, 0.3678], ["Ca", "1a", 0.497, 0.7972, 0.9961], ["Ca", "1a", 0.4982, 0.2297, 0.8465], ["Ca", "1a", 0.524, 0.3548, 0.1005], ["Ca", "1a", 0.5417, 0.62, 0.6965], ["Ca", "1a", 0.6018, 0.8839, 0.27], ["Ca", "1a", 0.9971, 0.2518, 0.5878], ["B", "1a", 0.0166, 0.6124, 0.9268], ["B", "1a", 0.0234, 0.7279, 0.2137], ["B", "1a", 0.0411, 0.1377, 0.0949], ["B", "1a", 0.5003, 0.0283, 0.8014], ["B", "1a", 0.5097, 0.3177, 0.3359], ["B", "1a", 0.5574, 0.8501, 0.5031], ["B", "1a", 1.0077, 0.4484, 0.6232], ["O", "1a", 0.0121, 0.4942, 0.0187], ["O", "1a", 0.0123, 0.7074, 0.9477], ["O", "1a", -0.0027, 0.3314, 0.7157], ["O", "1a", 0.0252, 0.6331, 0.8106], ["O", "1a", 0.041, 0.2295, 0.1221], ["O", "1a", 0.0634, 0.5414, 0.6439], ["O", "1a", 0.0928, 0.0208, 0.1887], ["O", "1a", 0.1577, 0.7377, 0.3075], ["O", "1a", 0.4979, 0.011, 0.9162], ["O", "1a", 0.4913, 0.4306, 0.2372], ["O", "1a", 0.5006, 0.9281, 0.7877], ["O", "1a", 0.5027, 0.1428, 0.7056], ["O", "1a", 0.5033, 0.3031, 0.4497], ["O", "1a", 0.5296, 0.8312, 0.6178], ["O", "1a", 0.5344, 0.2175, 0.3231], ["O", "1a", 0.5649, 0.963, 0.4043], ["O", "1a", 0.5781, 0.7524, 0.4851], ["O", "1a", 0.9543, 0.8293, 0.1056], ["O", "1a", 0.9597, 0.6161, 0.2296], ["O", "1a", 0.9655, 0.47, 0.5069], ["O", "1a", 0.9878, 0.1605, 0.9812], ["F", "1a", 0.0246, 0.0719, 0.5425], ["F", "1a", 0.5305, 0.4078, 0.8845]], "relaxed_in": "r²SCAN", "starting_structure": "a measured one from the Crystallography Open Database"}, "values": {"sites": {"Li1": {"Vzz_1e21_V_per_m2": 0.187, "asymmetry": 0.98, "isotope": "7Li", "quadrupole_coupling_size_MHz": 0.181, "highest_NQR_line_MHz": 0.104}, "Li2": {"Vzz_1e21_V_per_m2": 0.151, "asymmetry": 0.82, "isotope": "7Li", "quadrupole_coupling_size_MHz": 0.146, "highest_NQR_line_MHz": 0.081}, "Li3": {"Vzz_1e21_V_per_m2": -0.194, "asymmetry": 0.89, "isotope": "7Li", "quadrupole_coupling_size_MHz": 0.188, "highest_NQR_line_MHz": 0.105}, "Li4": {"Vzz_1e21_V_per_m2": -0.169, "asymmetry": 0.84, "isotope": "7Li", "quadrupole_coupling_size_MHz": 0.164, "highest_NQR_line_MHz": 0.091}, "Li5": {"Vzz_1e21_V_per_m2": -0.21, "asymmetry": 0.71, "isotope": "7Li", "quadrupole_coupling_size_MHz": 0.204, "highest_NQR_line_MHz": 0.11}, "Ca1": {"Vzz_1e21_V_per_m2": 3.58, "asymmetry": 0.37, "isotope": "43Ca", "quadrupole_coupling_size_MHz": 3.53, "highest_NQR_line_MHz": 0.746}, "Ca2": {"Vzz_1e21_V_per_m2": 2.59, "asymmetry": 0.28, "isotope": "43Ca", "quadrupole_coupling_size_MHz": 2.56, "highest_NQR_line_MHz": 0.544}, "Ca3": {"Vzz_1e21_V_per_m2": 3.18, "asymmetry": 0.39, "isotope": "43Ca", "quadrupole_coupling_size_MHz": 3.13, "highest_NQR_line_MHz": 0.661}, "Ca4": {"Vzz_1e21_V_per_m2": 3.16, "asymmetry": 0.8, "isotope": "43Ca", "quadrupole_coupling_size_MHz": 3.12, "highest_NQR_line_MHz": 0.622}, "Ca5": {"Vzz_1e21_V_per_m2": 3.69, "asymmetry": 0.29, "isotope": "43Ca", "quadrupole_coupling_size_MHz": 3.64, "highest_NQR_line_MHz": 0.774}, "Ca6": {"Vzz_1e21_V_per_m2": 2.64, "asymmetry": 0.13, "isotope": "43Ca", "quadrupole_coupling_size_MHz": 2.6, "highest_NQR_line_MHz": 0.556}, "Ca7": {"Vzz_1e21_V_per_m2": 2.45, "asymmetry": 0.15, "isotope": "43Ca", "quadrupole_coupling_size_MHz": 2.42, "highest_NQR_line_MHz": 0.517}, "Ca8": {"Vzz_1e21_V_per_m2": -2.99, "asymmetry": 0.79, "isotope": "43Ca", "quadrupole_coupling_size_MHz": 2.95, "highest_NQR_line_MHz": 0.589}, "Ca9": {"Vzz_1e21_V_per_m2": 2.42, "asymmetry": 0.15, "isotope": "43Ca", "quadrupole_coupling_size_MHz": 2.38, "highest_NQR_line_MHz": 0.51}, "B1": {"Vzz_1e21_V_per_m2": 2.72, "asymmetry": 0.07, "Vzz_axis": "along a", "isotope": "11B", "quadrupole_coupling_size_MHz": 2.67, "highest_NQR_line_MHz": 1.33}, "B2": {"Vzz_1e21_V_per_m2": 2.69, "asymmetry": 0.02, "Vzz_axis": "at 90° to its shortest bond (to O)", "isotope": "11B", "quadrupole_coupling_size_MHz": 2.64, "highest_NQR_line_MHz": 1.32}, "B3": {"Vzz_1e21_V_per_m2": 2.72, "asymmetry": 0.12, "Vzz_axis": "at 90° to its shortest bond (to O)", "isotope": "11B", "quadrupole_coupling_size_MHz": 2.67, "highest_NQR_line_MHz": 1.34}, "B4": {"Vzz_1e21_V_per_m2": 2.76, "asymmetry": 0.04, "Vzz_axis": "along a", "isotope": "11B", "quadrupole_coupling_size_MHz": 2.71, "highest_NQR_line_MHz": 1.35}, "B5": {"Vzz_1e21_V_per_m2": 2.74, "asymmetry": 0.08, "Vzz_axis": "along a", "isotope": "11B", "quadrupole_coupling_size_MHz": 2.69, "highest_NQR_line_MHz": 1.35}, "B6": {"Vzz_1e21_V_per_m2": 2.76, "asymmetry": 0.02, "Vzz_axis": "along a", "isotope": "11B", "quadrupole_coupling_size_MHz": 2.71, "highest_NQR_line_MHz": 1.35}, "B7": {"Vzz_1e21_V_per_m2": 2.73, "asymmetry": 0.07, "Vzz_axis": "at 90° to its shortest bond (to O)", "isotope": "11B", "quadrupole_coupling_size_MHz": 2.68, "highest_NQR_line_MHz": 1.34}, "O1": {"Vzz_1e21_V_per_m2": -5.22, "asymmetry": 1.0, "isotope": "17O", "quadrupole_coupling_size_MHz": 3.23, "highest_NQR_line_MHz": 0.855}, "O2": {"Vzz_1e21_V_per_m2": -5.31, "asymmetry": 0.82, "isotope": "17O", "quadrupole_coupling_size_MHz": 3.29, "highest_NQR_line_MHz": 0.895}, "O3": {"Vzz_1e21_V_per_m2": -5.88, "asymmetry": 0.71, "isotope": "17O", "quadrupole_coupling_size_MHz": 3.64, "highest_NQR_line_MHz": 1.01}, "O4": {"Vzz_1e21_V_per_m2": -4.86, "asymmetry": 0.95, "isotope": "17O", "quadrupole_coupling_size_MHz": 3.01, "highest_NQR_line_MHz": 0.802}, "O5": {"Vzz_1e21_V_per_m2": -5.6, "asymmetry": 0.83, "isotope": "17O", "quadrupole_coupling_size_MHz": 3.47, "highest_NQR_line_MHz": 0.943}, "O6": {"Vzz_1e21_V_per_m2": -5.71, "asymmetry": 0.8, "isotope": "17O", "quadrupole_coupling_size_MHz": 3.53, "highest_NQR_line_MHz": 0.966}, "O7": {"Vzz_1e21_V_per_m2": -5.5, "asymmetry": 0.86, "isotope": "17O", "quadrupole_coupling_size_MHz": 3.4, "highest_NQR_line_MHz": 0.921}, "O8": {"Vzz_1e21_V_per_m2": -6.13, "asymmetry": 0.37, "isotope": "17O", "quadrupole_coupling_size_MHz": 3.8, "highest_NQR_line_MHz": 1.11}, "O9": {"Vzz_1e21_V_per_m2": -5.49, "asymmetry": 0.58, "isotope": "17O", "quadrupole_coupling_size_MHz": 3.4, "highest_NQR_line_MHz": 0.964}, "O10": {"Vzz_1e21_V_per_m2": -5.59, "asymmetry": 0.57, "isotope": "17O", "quadrupole_coupling_size_MHz": 3.46, "highest_NQR_line_MHz": 0.984}, "O11": {"Vzz_1e21_V_per_m2": -5.58, "asymmetry": 0.77, "isotope": "17O", "quadrupole_coupling_size_MHz": 3.46, "highest_NQR_line_MHz": 0.949}, "O12": {"Vzz_1e21_V_per_m2": -5.15, "asymmetry": 0.82, "isotope": "17O", "quadrupole_coupling_size_MHz": 3.19, "highest_NQR_line_MHz": 0.869}, "O13": {"Vzz_1e21_V_per_m2": -4.8, "asymmetry": 0.91, "isotope": "17O", "quadrupole_coupling_size_MHz": 2.97, "highest_NQR_line_MHz": 0.798}, "O14": {"Vzz_1e21_V_per_m2": -5.82, "asymmetry": 0.69, "isotope": "17O", "quadrupole_coupling_size_MHz": 3.6, "highest_NQR_line_MHz": 1.0}, "O15": {"Vzz_1e21_V_per_m2": -4.78, "asymmetry": 0.9, "isotope": "17O", "quadrupole_coupling_size_MHz": 2.96, "highest_NQR_line_MHz": 0.795}, "O16": {"Vzz_1e21_V_per_m2": -5.39, "asymmetry": 0.76, "isotope": "17O", "quadrupole_coupling_size_MHz": 3.33, "highest_NQR_line_MHz": 0.918}, "O17": {"Vzz_1e21_V_per_m2": -5.61, "asymmetry": 0.59, "isotope": "17O", "quadrupole_coupling_size_MHz": 3.47, "highest_NQR_line_MHz": 0.983}, "O18": {"Vzz_1e21_V_per_m2": -6.64, "asymmetry": 0.36, "isotope": "17O", "quadrupole_coupling_size_MHz": 4.11, "highest_NQR_line_MHz": 1.2}, "O19": {"Vzz_1e21_V_per_m2": -5.94, "asymmetry": 0.5, "isotope": "17O", "quadrupole_coupling_size_MHz": 3.68, "highest_NQR_line_MHz": 1.05}, "O20": {"Vzz_1e21_V_per_m2": -5.26, "asymmetry": 0.89, "isotope": "17O", "quadrupole_coupling_size_MHz": 3.26, "highest_NQR_line_MHz": 0.877}, "O21": {"Vzz_1e21_V_per_m2": -6.27, "asymmetry": 0.65, "isotope": "17O", "quadrupole_coupling_size_MHz": 3.88, "highest_NQR_line_MHz": 1.09}, "F1": {"Vzz_1e21_V_per_m2": -0.35, "asymmetry": 0.34}, "F2": {"Vzz_1e21_V_per_m2": -0.87, "asymmetry": 0.67}}}, "ground_state": {"method": "r²SCAN", "program": "dft", "energy_above_hull_meV_per_atom": 5, "magnetic_order": "none"}, "notes_on_the_results": {"notes": ["By Löwdin's projections, B4's p orbital along the axis of Vzz holds 0.55 electrons, and the two across it 0.65 each on average; B5's p orbital along the axis of Vzz holds 0.56 electrons, and the two across it 0.66 each on average; B6's p orbital along the axis of Vzz holds 0.56 electrons, and the two across it 0.65 each on average. These counts move charge from anions to cations, so they compare only between sites with like neighbours, and to about 0.03 electron. In our tests an imbalance of under 0.2 electron followed the gradient poorly.", "Where the asymmetry is near 1, Vzz's sign and axis say little.", "The remaining notes are on the crystal's structure and ground state.", "The crystal's relaxation moved far from the starting structure."]}, "run_times": {"this_property": ["r²SCAN single point with electric field gradients (44 atoms, 99 k-points): 54 s on 16 vCPUs (AMD EPYC).", "r²SCAN single point (44 atoms, 99 k-points): 77 s on 16 vCPUs (AMD EPYC).", "Together these used 35 vCPU-minutes."]}}